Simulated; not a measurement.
{"formula": "BaNbF7", "space_group": "P2_1/m", "property": "surface energy and band edges", "of": {"face": "(1 0 -1)", "termination": "F, with 2 F at 0.77 Å beneath it as cut"}, "method": {"name": "r²SCAN on a slab, with HSE06 for the band edges that are marked so", "program": "dft", "known_error": "In our tests on ten faces, ionisation energies were on average 0.4 eV off in HSE06 and 0.8 in r²SCAN, and up to 1.1 and 1.7 too low (MgO), and seven faces' affinities 0.3 and 0.4 eV off on average, and up to 0.9 and 1.2; the surface energy is untested."}, "notes": ["The band edges are the crystal's own, and leave out the face's states in the gap.", "The cut isn't flat, but goes round some atoms.", "The cut breaks 12.8 Ba–F (2.71 to 2.78 Å) bonds per nm², for the two new faces together.", "The slab is bare and stoichiometric. A learned potential (PET-OMat) chose its cut and starting positions, from which r²SCAN relaxed it, with its middle held. A reconstruction may have been missed.", "The remaining notes are on the crystal's structure and ground state.", "The gap of a halide in r²SCAN is typically 25 to 35% too narrow, by our tests."], "caution": "The crystal's structure or ground state is in some doubt; see the notes after the results.", "structure": {"cell": {"a": 4.989, "b": 7.508, "c": 7.003, "beta": 94.12}, "sites": [["Ba", "2e", 0.0343, 0.25, 0.313], ["Nb", "2e", 0.4566, 0.25, 0.7832], ["F", "2e", 0.1582, 0.25, 0.9426], ["F", "2e", 0.5787, 0.25, 0.5182], ["F", "2e", 0.6254, 0.25, 0.0447], ["F", "4f", 0.1967, 0.0797, 0.6466], ["F", "4f", 0.3336, 0.5364, 0.2112]], "relaxed_in": "r²SCAN", "starting_structure": "a guess, made by putting other elements into a known structure and scaling its cell", "slab": {"atoms": 90, "thickness_A": 21.0, "surface_cell": {"a": 7.51, "b": 8.3, "gamma": 90.0}}}, "values": {"surface_energy_J_per_m2": 0.33, "ionisation_energy_eV": 9.68, "electron_affinity_eV": 4.24, "ionisation_energy_hse06_eV": 10.86, "electron_affinity_hse06_eV": 3.89, "gap_at_face_eV": 5.01, "filled_surface_states_above_valence_top_eV": 0.42, "tensile_surface_stress_averaged_over_directions_N_per_m": 0.3, "outer_atoms_move_out_from_slab_middle_A": {"F": -0.12}}, "ground_state": {"method": "r²SCAN", "program": "dft", "energy_above_hull_meV_per_atom": 8, "magnetic_order": "none"}, "notes_on_the_results": {"notes": ["Another cut of this face gives 0.38 J/m².", "The remaining notes are on the crystal's structure and ground state.", "The crystal lies 8 meV per atom above another structure of this formula, one built by analogy with a form of BaTaF₇, in space group Pa-3."]}, "run_times": {"this_property": ["The learned potential PET-OMat, first guess at the structure, which DFT may not use (18 atoms): 17 s on 4 vCPUs (AMD EPYC).", "The learned potential PET-OMat, screening and relaxations of candidate slabs, 4 runs (at most 128 atoms): from 1.7 min (1 face) to 11 min (15 faces) on 16 vCPUs, summing to 17 min.", "r²SCAN relaxation in a fixed cell, 8 runs (cell with vacuum): from 22 s (36 atoms, 12 k-points, 7 steps) to 52 s (90 atoms, 6 k-points, 7 steps) on 16 vCPUs, summing to 4.3 min.", "r²SCAN single point, 9 runs (cell with vacuum): from 11 s (36 atoms, 15 k-points) to 31 s (90 atoms, 9 k-points) on 16 vCPUs (AMD EPYC), summing to 2.6 min.", "r²SCAN single point, 6 runs: from 15 s (18 atoms, 54 k-points) to 47 s (54 atoms, 4 k-points, cell with vacuum) on 4 vCPUs (AMD EPYC), summing to 2.4 min.", "r²SCAN single point with band energies, 4 runs (cell with vacuum): from 35 s (54 atoms, 15 k-points, bands at 22 k-points) to 72 s (90 atoms, 9 k-points, bands at 16 k-points) on 16 vCPUs (AMD EPYC), summing to 3.5 min.", "r²SCAN single point with band energies, 2 runs (18 atoms, bands at 1 k-point): 8 s (24 k-points) and 9 s (36 k-points) on 4 vCPUs (AMD EPYC).", "HSE06 single point with band energies (18 atoms, 24 k-points, bands at 3 k-points): 15 s on 16 vCPUs (AMD EPYC).", "HSE06 single point, 4 runs (cell with vacuum): from 30 s (36 atoms, 6 k-points) to 73 s (54 atoms, 4 k-points) on 16 vCPUs (AMD EPYC), summing to 3.1 min.", "Together these used 8.5 vCPU-hours.", "These runs were for 4 cuts of its faces together."]}}